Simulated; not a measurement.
{"formula": "YTaGa", "space_group": "P4/nmm", "property": "Bader charges", "method": {"name": "r²SCAN, with Bader's analysis of the density", "program": "our DFT code", "known_error": "In our tests on over 100 crystals, our DFT code's and VASP's mean charges of an element differed by 0.01 e in the median, and by about 0.3 e at most, in perchlorates, where our DFT code's match a calculation with all the electrons."}, "notes": ["A Bader charge is not an oxidation state: in a salt it's usually smaller, and in an alloy it also counts how the atoms share the space.", "Our own script averages the atoms' charges, and gives any maximum of the density on a bond between two like atoms of a non-metal or metalloid to those atoms.", "Electrons between the atoms, as in an electride, count as an atom's unless the density has a maximum there.", "The values leave out spin–orbit coupling."], "values": {"mean_charges_e": {"Y": 1.59, "Ta": 0.11, "Ga": -1.7}, "mean_basin_volumes_Å3": {"Y": 17.3, "Ta": 20.0, "Ga": 28.0}}, "structure": {"origin_choice": 2, "cell": {"a": 4.042, "c": 7.996}, "sites": [["Y", "2c", 0.25, 0.25, 0.3373], ["Ta", "2a", 0.75, 0.25, 0], ["Ga", "2c", 0.25, 0.25, 0.7545]], "relaxed_in": "r²SCAN", "starting_structure": "a calculated one from the Alexandria database"}, "ground_state": {"method": "r²SCAN", "program": "our DFT code", "energy_above_hull_meV_per_atom": 82, "magnetic_order": "none"}, "run_times": {"this_property": ["Our DFT code, r²SCAN single point with Bader charges (6 atoms, 648 k-points): 14 s on 4 vCPUs (AMD EPYC)."]}}